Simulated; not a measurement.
{"formula": "AgAuTeS3", "space_group": "P2_1/m", "property": "lattice thermal conductivity", "of": {"temperature_K": 300}, "method": {"name": "the phonons' Boltzmann equation with three-phonon, four-phonon and isotope scattering but none by electrons, and wave-like tunnelling between branches, on forces from r²SCAN", "program": "The DFT code, phono3py 4.13 and FourPhonon 1.3, with our own scripts for the force constants", "known_error": "In our test of r²SCAN near 300 K on 44 crystals that are bonded in three dimensions, it lay typically 13% above single crystals' measured values and 50% above polycrystals', and one in ten was off by a factor of 2. None of those was a metal or a magnet, or held hydrogen."}, "notes": ["Ag and Au are ordered here on sites with like surroundings, over which a real sample may mix them at random. The conductivity is the ordered model's. Scattering by disorder is left out, so the disordered alloy's may be several times lower, above all where it mixes unlike masses.", "The conductivity is a mean over directions, for the perfect lattice as it is at 0 K, whether or not that survives to this temperature.", "The force constants were fitted to the forces in 118 randomly displaced supercells, without the long-range forces of Born charges, which need a gap.", "In r²SCAN the crystal has no gap, or one of under 0.1 eV. Heat that electrons carry, which is most of a good metal's, is left out, and so is their scattering of phonons. In our test, InAs, InSb and black phosphorus, whose calculated gaps are under 0.1 eV, came within 13% of their measured conductivities. Cu, TiC and θ-TaN came within 15% of the lattice's part in published calculations that have that scattering, but W was 4 times as high. Al was about 2 to 3.5 times as high as published even without it. TiN, HfN, TaC and NbC, which were checked for their high values, were 4 to 9 times as high as published lattice parts.", "The strongest bonds set the cubic forces' share, which says little of a loosely held atom.", "The carriers' medians are weighted by the heat that each mode carries, and that of the free path needn't be the product of the other two. These medians follow whichever modes still carry the heat, so more scattering can raise them.", "The carriers' speed along a direction is only its part that way, and the figures that name no direction are of the mean.", "Branches are counted from the lowest at each wavevector.", "The phonons' mesh has 637 wavevectors, and a listed mode's share of the heat is that of all its equivalent wavevectors together. The modes nearest Γ also stand for the longer waves that the mesh misses, so their shares, and those of the lowest frequencies, depend on the mesh. The four-phonon rates are sampled at random, so the lifetime and share of a mode that is scattered mostly that way can be far off.", "Tunnelling between branches is in the conductivity, and is left out of the shares of the heat and of the medians.", "An element's sites are numbered in the order in which the structure lists them.", "The heat capacity and the diffusivity too are the vibrations' alone.", "The supercells' electrons are smeared by 0.2 eV, which weakens any anomaly that comes from the Fermi surface.", "Wavevectors q are in the reciprocal axes of the conventional cell.", "The values leave out spin–orbit coupling.", "The remaining notes are on the crystal's structure and ground state.", "The ground state's two gaps alone don't show whether spin–orbit coupling has inverted the bands.", "r²SCAN puts Cu's and Ag's filled d levels too high, so such a compound's gap is typically 0.6 to 1.1 eV too narrow, and can close."], "structure": {"cell": {"a": 4.466, "b": 7.578, "c": 8.287, "beta": 91.45}, "sites": [["Ag", "2e", 0.4898, 0.25, 0.6587], ["Au", "2a", 0, 0, 0], ["Te", "2e", 0.4426, 0.25, 0.3301], ["S", "2e", 0.2968, 0.25, 0.9411], ["S", "4f", 0.0979, 0.0067, 0.2849]], "relaxed_in": "r²SCAN", "starting_structure": "a calculated one, made by putting other elements into a structure from the Materials Project or the Crystallography Open Database and relaxing it with the learned potential PET-OMat"}, "values": {"conductivity_W_per_m_K": 2.0, "conductivity_by_axis_W_per_m_K": {"a": 1.2, "b": 2.4, "c": 2.4}, "principal_conductivities_W_per_m_K": [0.98, 2.4, 2.6], "isotopically_pure_conductivity_W_per_m_K": 2.0, "conductivity_in_100_nm_grains_W_per_m_K": 1.3, "conductivity_by_axis_within_one_100_nm_grain_W_per_m_K": {"a": 0.67, "b": 1.6, "c": 1.4}, "frequency_below_which_heat_is_carried_in_100_nm_grains_cm-1": {"50%": 31, "90%": 92}, "percent_of_heat_by_the_lowest_three_branches_in_100_nm_grains": 70, "lattice_thermal_diffusivity_mm2_per_s": 1.2, "isochoric_heat_capacity_MJ_per_m3_K": 1.64, "heat_carriers": {"median_free_path_nm": 53, "median_speed_km_per_s": 1.5, "median_lifetime_ps": 27, "percent_of_heat_capacity_that_carries_half_the_heat": 0.6}, "heat_carriers_along_the_best_direction": {"median_speed_km_per_s": 1.4, "median_lifetime_ps": 32, "percent_of_heat_capacity_that_carries_half_the_heat": 0.24}, "heat_carriers_along_the_worst_direction": {"median_speed_km_per_s": 1.0, "median_lifetime_ps": 30, "percent_of_heat_capacity_that_carries_half_the_heat": 0.28}, "frequency_below_which_heat_is_carried_cm-1": {"50%": 26, "90%": 77}, "percent_of_heat_by_frequency_cm-1": {"0 to 20": 36, "20 to 40": 43, "40 to 60": 6, "60 to 80": 7, "80 to 100": 3, "100 to 120": 1, "over 120": 4}, "percent_of_heat_by_branch": {"1": 30, "2": 29, "3": 22, "4": 1, "5": 1, "6": 1, "7 to 36": 16}, "modes_that_carry_the_most_heat": [{"branch": 2, "at": "q = (0, 0, 1/7)", "equivalent_wavevectors": 2, "frequency_cm-1": 10, "speed_km_per_s": 1.8, "lifetime_ps": 320, "percent_of_heat": 4.5}, {"branch": 3, "at": "q = (1/13, 0, 0)", "equivalent_wavevectors": 2, "frequency_cm-1": 13, "speed_km_per_s": 2.4, "lifetime_ps": 140, "percent_of_heat": 3.3}, {"branch": 3, "at": "q = (0, 0, 1/7)", "equivalent_wavevectors": 2, "frequency_cm-1": 23, "speed_km_per_s": 3.9, "lifetime_ps": 40, "percent_of_heat": 2.7}, {"branch": 2, "at": "q = (1/13, 1/7, 0)", "equivalent_wavevectors": 4, "frequency_cm-1": 13, "speed_km_per_s": 1.6, "lifetime_ps": 100, "percent_of_heat": 2.1}, {"branch": 3, "at": "q = (0, 1/7, 1/7)", "equivalent_wavevectors": 4, "frequency_cm-1": 29, "speed_km_per_s": 3.3, "lifetime_ps": 24, "percent_of_heat": 2.0}, {"branch": 1, "at": "q = (1/13, 0, 0)", "equivalent_wavevectors": 2, "frequency_cm-1": 8, "speed_km_per_s": 1.5, "lifetime_ps": 200, "percent_of_heat": 2.0}, {"branch": 3, "at": "q = (0, 1/7, 0)", "equivalent_wavevectors": 2, "frequency_cm-1": 20, "speed_km_per_s": 3.0, "lifetime_ps": 45, "percent_of_heat": 2.0}, {"branch": 2, "at": "q = (0, 1/7, 1/7)", "equivalent_wavevectors": 4, "frequency_cm-1": 17, "speed_km_per_s": 1.9, "lifetime_ps": 66, "percent_of_heat": 1.9}], "heat_capacity_weighted_anharmonic_linewidth_percent_of_frequency": 3.4, "cubic_forces_at_classical_thermal_displacements_percent_of_harmonic": 19, "four_phonon_percent_of_heat_carrying_phonons_scattering": 17, "tunnelling_percent_of_conductivity": 5}, "ground_state": {"method": "r²SCAN", "program": "dft", "energy_above_hull_meV_per_atom": 18, "magnetic_order": "none"}, "notes_on_the_results": {"notes": ["The direction of the lowest principal value lies 21° from a.", "The conductivity would be 25% higher without four-phonon scattering, and unchanged in the relaxation-time approximation.", "Our own correction for the longest sound waves, which phono3py's mesh samples poorly, gives 15% of the conductivity.", "The grains' walls are taken to scatter every phonon. The conductivity in grains includes 0.10 W/(m K) of tunnelling, which was calculated again with the walls' scattering added to the modes' widths. The values by axis within one grain include tunnelling.", "Tunnelling isn't calculated again for the mean values without four-phonon scattering and with one isotope of each element, but is held at 0.10 W/(m K).", "By the fitted force constants, the lowest optical mode at Γ is 42 cm⁻¹, with 62% of its kinetic energy on Ag and 29% on Te; and the lowest mode of the waves that double the cell, at q = (0, 0, 1/2), is 24 cm⁻¹, moving the atoms mostly along a, with 43% of its kinetic energy on Au, 25% on Ag, 17% on S (10% on S2) and 14% on Te. Under 40 cm⁻¹ the fit can be off by tens of cm⁻¹, and can hide a weak instability. A mode can be low because its atoms are heavy, so these shares needn't show which atom is held most loosely.", "A separate calculation of its harmonic spectrum, by frozen waves, found no imaginary mode at its own wavevectors."]}, "run_times": {"this_property": ["Drawing of randomly displaced supercells: 1 s on 4 vCPUs (Intel Xeon).", "r²SCAN single point, 122 runs: from 11 s (36 atoms, 3×3×3 k-mesh) to 56 s (60 atoms, 3×3×3 k-mesh) on 16 vCPUs, summing to 58 min.", "phono3py and FourPhonon, phonon Boltzmann transport with three-phonon scattering and randomly sampled four-phonon processes, after a fit of force constants to given forces (12 atoms, 637 three-phonon q-points): 4.8 min on 16 vCPUs (AMD EPYC).", "Together these used 17 vCPU-hours."]}}